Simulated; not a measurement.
{"formula": "NbO2", "space_group": "I4_1/a", "property": "relaxed structure and ground state", "method": {"name": "r²SCANh", "program": "dft", "in_general": "The crystal is relaxed with density functional theory in a plane-wave PAW code, using r²SCANh, a hybrid of r²SCAN with a tenth of exact exchange, with spin. DFT starts from a learned potential's guess (PET-MAD or PET-OMat) where that lies near the starting structure, and from the starting structure too where the guess goes far. A few collinear magnetic orders are tried wherever a moment survives, and the relaxation keeps the starting symmetry unless such an order lowers it. All this is at 0 K, for perfectly ordered crystals, without zero-point energy, spin–orbit coupling, a Hubbard U or long-range dispersion forces. Here r²SCAN relaxes each crystal first and searches its magnetic orders. r²SCANh then relaxes it again on a coarser k-mesh, and its energy is corrected to the usual mesh by the change that r²SCAN shows between the two. That leaves an error of about 2 meV per atom in an insulator, and up to 20 in a metal. Where both functionals give a crystal no moments and a gap of over 0.15 eV, and r²SCAN shows that the coarser mesh displaces its structure, that is corrected in the same way."}, "structure": {"origin_choice": 2, "cell": {"a": 13.714, "c": 5.958}, "sites": [["Nb", "16f", 0.1141, 0.1247, 0.4735], ["Nb", "16f", 0.1252, 0.3849, 0.2203], ["O", "16f", 0.0127, 0.3743, -0.0077], ["O", "16f", 0.0255, 0.3755, 0.5018], ["O", "16f", 0.125, 0.0241, 0.7496], ["O", "16f", 0.1249, 0.0129, 0.2562]], "relaxed_in": "r²SCANh", "starting_structure": "a measured one from the Crystallography Open Database", "before_relaxation": {"space_group": "I4_1/a", "origin_choice": 2, "cell": {"a": 13.7, "c": 5.987}, "sites": [["Nb", "16f", 0.118, 0.125, 0.483], ["Nb", "16f", 0.125, 0.383, 0.234], ["O", "16f", 0.014, 0.37, 0.001], ["O", "16f", 0.029, 0.375, 0.501], ["O", "16f", 0.124, 0.03, 0.743], ["O", "16f", 0.132, 0.016, 0.253]]}}, "values": {"volume_Å3_per_atom": 11.67, "density_g_per_cm3": 5.92, "formation_energy_eV_per_atom": -2.81, "band_gap_eV": 1.38, "least_direct_gap_eV": 1.48, "magnetic_order": "none"}, "measured": ["Measured at an unlisted temperature: a = 13.700 Å and c = 5.987 Å (Arkiv foer Kemi 19, 435, 1962; COD 1538349). The relaxed volume is 0.3% smaller. In the measured cell, the relaxed fractional coordinates put every atom within 0.11 Å of its measured place."], "notes_on_the_results": {"notes": ["Relaxed NbO₂: space group I4_1/a, 48 atoms in the primitive cell, 11.67 Å³ per atom, 5.92 g/cm³", "Neighbours: Nb1 has 6 O at 1.92 to 2.15 Å and 1 Nb at 2.66 Å [NbO₆ octahedron, uneven bonds, angles 80 to 100°]. Nb2 has 6 O at 1.92 to 2.17 Å and 1 Nb at 2.66 Å [NbO₆ octahedron, uneven bonds, angles 79 to 98°]. O1 has 3 Nb (1 at 2.01, 1 at 2.04 and 1 at 2.06 Å). O2 has 3 Nb (1 at 1.92, 1 at 2.14 and 1 at 2.17 Å). O3 has 3 Nb (1 at 1.92, 1 at 2.15 and 1 at 2.17 Å). O4 has 3 Nb (1 at 2.01 and 2 at 2.05 Å).", "Formation energy: −2.810 eV per atom, from bcc Nb (space group Im-3m) and O₂ molecules.", "Magnetism: no moments. No lower state with moments came from a search in r²SCAN, or from a start with high spins in r²SCANh.", "r²SCAN had relaxed the crystal to 11.76 Å³ per atom.", "Band gap (r²SCANh): 1.38 eV, indirect, from a point near k = (0, 0, 0.56) to the zone-boundary point k = (1, 0, 0). The least direct gap is 1.48 eV, at Γ. On this structure r²SCAN's gap is 0.70 eV, from a point near k = (0, 0, 0.56) to Γ, and its least direct gap is 0.77 eV. Here k is in the reciprocal axes of the conventional cell."]}, "run_times": {"this_calculation": ["The learned potential PET-MAD, first guess at the structure, which DFT may not use (48 atoms): 16 s on 4 vCPUs (Intel Xeon).", "r²SCAN single point, 5 runs (48 atoms): from 17 s (96 k-points) to 1.7 min (24 k-points, spin-polarised, light settings) on 16 vCPUs, summing to 3.1 min.", "r²SCAN single point, 2 runs (48 atoms): 16 s (24 k-points, light settings) and 17 s (3×3×3 k-mesh) on 4 vCPUs (AMD EPYC).", "r²SCAN relaxation (48 atoms, 45 k-points, 7 steps): 54 s on 16 vCPUs (AMD EPYC).", "r²SCANh single point, 5 runs (48 atoms): from 2.0 min (3×3×3 k-mesh) to 7.2 min (3×3×3 k-mesh, spin-polarised) on 32 vCPUs, summing to 20 min.", "PBEsol+U single point, 2 runs (48 atoms, 3×3×3 k-mesh, spin-polarised): 44 s to 1.7 min each on 16 vCPUs (AMD EPYC).", "r²SCANh relaxation (48 atoms, 3×3×3 k-mesh, 6 steps): 17 min on 32 vCPUs (Intel Xeon).", "r²SCAN single point with band energies, 2 runs (48 atoms, 48 k-points): 20 s (bands at 19 k-points) and 26 s (bands at 34 k-points) on 16 vCPUs (AMD EPYC).", "r²SCANh single point with band energies (48 atoms, 24 k-points, bands at 2 k-points): 4.3 min on 32 vCPUs (Intel Xeon).", "Together these used 24 vCPU-hours."]}}